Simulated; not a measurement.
{"formula": "Be2SiO4", "space_group": "R-3", "property": "the electronic and static permittivities, Born charges and optical vibrations at Γ", "method": {"name": "the dielectric response, starting from the crystal as relaxed in HSE06", "program": "our DFT code", "run_in": "HSE06", "as_run": ["Our DFT code calculated the response to a field and the vibrations at Γ by perturbation theory in HSE06, for the relaxed crystal."], "by_quantity": ["birefringence: HSE06, of the electrons alone, at long wavelengths; in size", "refractive index: HSE06, of the electrons alone, at long wavelengths"], "in_general": "Perturbation theory gives the electronic permittivity and, except in most magnets, the Born charges. Where it can't take the ground state's functional, another stands in. Harmonic vibrations give the ions' part. Against measurements, r²SCAN's electronic permittivity was typically 5% off (HSE06's 2%), at worst 31% high or 66% low, and the top frequency 3%. Across 120 crystals, r²SCAN's static permittivity was typically 4% off below 20, and 21% above. Our DFT code gives the electrons' response and force constants. A repeat uses VASP. Our own scripts take slopes where runs give only forces or Berry phases, impose symmetry and sum rules, find the modes, and apply Gonze and Lee's formulas."}, "notes": ["Our DFT code calculated the response to a field and the vibrations at Γ by perturbation theory in HSE06, for the relaxed crystal."], "values": {"electronic_permittivity": 2.71, "static_permittivity": 5.9, "refractive_index": 1.645, "birefringence": 0.016, "lowest_optical_vibration_at_Γ_in_cm⁻¹": 161, "highest_vibration_at_Γ_without_the_longitudinal_shift_in_cm⁻¹": 1037, "highest_vibration_at_Γ_with_the_longitudinal_shift_in_cm⁻¹": 1129}, "structure": {"cell": {"a": 12.455, "c": 8.233}, "sites": [["Be", "18f", 0.0154, 0.2098, 0.4156], ["Be", "18f", 0.0172, 0.2115, 0.0844], ["Si", "18f", 0.0157, 0.2114, 0.75], ["O", "18f", 0, 0.6671, 0.5834], ["O", "18f", 0.0864, 0.2086, 0.5847], ["O", "18f", 0.0878, 0.2092, 0.2497], ["O", "18f", 0.0875, 0.2098, 0.9153]], "relaxed_in": "HSE06", "starting_structure": "a measured one from the Crystallography Open Database"}, "notes_on_the_results": {"notes": ["Electronic permittivity ε∞, with the ions held: 2.69 in the plane of a and b and 2.74 along c, with a mean of 2.71. Well below the gap and above the vibrations, the mean gives a refractive index of 1.645, and the birefringence is 0.016, with the higher index for a field along c.", "Born charges in e, as means over directions, with their range over an element's sites: Be +1.93, Si +3.22, O −1.77 to −1.76.", "Static permittivity, with the ions free and the cell held: 5.85 in the plane of a and b and 5.98 along c, with a mean of 5.89. Of the 3.19 that the ions add to the mean, 0.74 comes from the vibration at 694 cm⁻¹ (kinetic energy 51% Be and 47% O), 0.35 from that at 728 cm⁻¹ (63% Be and 36% O) and 0.31 from that at 422 cm⁻¹ (79% O and 11% Si). The lowest vibration that adds 0.1 or more is at 350 cm⁻¹ (94% O), and adds 0.15. The polar vibrations' mean frequency, weighted by what each adds and taken over inverse squares, is 621 cm⁻¹.", "Optical vibrations at Γ, without the longitudinal shift, run from 161 to 1037 cm⁻¹, and number 123. The lowest one's kinetic energy is 72% O and 19% Si, and the highest one's 59% O, 30% Si and 12% Be. With the field that a long polar wave brings, the highest frequency in any direction is 1129 cm⁻¹, and that vibration's kinetic energy is 51% O, 25% Si and 24% Be."]}, "run_times": {"this_calculation": ["Our DFT code, HSE06 DFPT Γ-point phonons with their ground state (42 atoms, 3×3×3 k-mesh): 8.5 min on 32 vCPUs (AMD EPYC).", "Our DFT code, HSE06 single point (42 atoms, 2×2×2 k-mesh): 9 s on 16 vCPUs (AMD EPYC).", "Our DFT code, HSE06 DFPT permittivity and Born charges with their ground state (42 atoms, 2×2×2 k-mesh): 3.4 min on 16 vCPUs (AMD EPYC).", "Together these used 5.5 vCPU-hours."]}}